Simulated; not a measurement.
{"formula": "YAu7Al5", "space_group": "Imm2", "property": "Mössbauer parameters", "of": {"nucleus": "197Au"}, "method": {"name": "r²SCAN", "program": "dft", "known_error": "Those of linear gold(I) were 11 to 38% too small, and those of square-planar gold(III) up to 1.9 mm/s off, most of all where the measured one is near zero."}, "notes": ["Spin–orbit coupling is left out, which can move the gradients at and beside Au. In our tests it moved some heavy elements' by next to nothing, and Bi's in Bi₂Se₃ by over half.", "Where the asymmetry is near 1, the signs and Vzz's axis say little.", "The line was fitted to shifts from −1.47 to +2.45 mm/s, so one outside that range may be further off."], "values": {"sites": {"Au1": {"isomer_shift_mm_per_s": null, "quadrupole_splitting_mm_per_s": 1.83, "Vzz_1e21_V_per_m2": 16.7, "asymmetry": 0.44, "Vzz_axis": "along c (towards a neighbouring Y)"}, "Au2": {"isomer_shift_mm_per_s": null, "quadrupole_splitting_mm_per_s": 1.54, "Vzz_1e21_V_per_m2": 13.2, "asymmetry": 0.8, "Vzz_axis": "along c (towards a neighbouring Y)"}, "Au3": {"isomer_shift_mm_per_s": null, "quadrupole_splitting_mm_per_s": 0.3, "Vzz_1e21_V_per_m2": 2.77, "asymmetry": 0.28, "Vzz_axis": "along a"}, "Au4": {"isomer_shift_mm_per_s": null, "quadrupole_splitting_mm_per_s": 1.67, "Vzz_1e21_V_per_m2": 13.7, "asymmetry": 0.98}, "Au5": {"isomer_shift_mm_per_s": null, "quadrupole_splitting_mm_per_s": -0.99, "Vzz_1e21_V_per_m2": -8.38, "asymmetry": 0.84, "Vzz_axis": "at 34° to its shortest bond (to Al)"}}}, "structure": {"cell": {"a": 5.483, "b": 9.242, "c": 8.956}, "sites": [["Y", "2a", 0, 0, 0], ["Au", "2a", 0, 0, 0.3184], ["Au", "2a", 0, 0, 0.6715], ["Au", "2b", 0, 0.5, 0.2709], ["Au", "4d", 0, 0.3091, 0.5206], ["Au", "4d", 0, 0.3325, 0.9901], ["Al", "2b", 0, 0.5, 0.7447], ["Al", "8e", 0.2452, 0.2567, 0.2563]], "relaxed_in": "r²SCAN", "starting_structure": "a calculated one from the Alexandria database"}, "ground_state": {"method": "r²SCAN", "program": "dft", "energy_above_hull_meV_per_atom": 40, "magnetic_order": "none"}, "notes_on_the_results": {"notes": ["The parameters are for atoms at rest. Velocities are for the γ ray of 77.3 keV. The splitting has the sign of eQVzz, for the ground level's tabulated quadrupole moment Q of +547 mb (Stone, IAEA, INDC(NDS)-0833, 2021). A site's number counts its element's sites in the structure's order.", "At Au1 the isomer shift comes out as +4.20 mm/s.", "At Au2 the isomer shift comes out as +2.63 mm/s.", "At Au3 the isomer shift comes out as +1.91 mm/s.", "At Au4 the isomer shift comes out as +3.18 mm/s.", "At Au4 the asymmetry is so near 1 that the quadrupole splitting and Vzz have no sign.", "At Au5 the isomer shift comes out as +2.83 mm/s.", "By Löwdin's projections in the DFT code, Au1's d orbitals hold 9.61 electrons, and dxy + dx²−y² − (dxz + dyz)/2 − dz² is −0.08, with z along the axis of Vzz; Au2's d orbitals hold 9.67 electrons, and dxy + dx²−y² − (dxz + dyz)/2 − dz² is −0.04, with z along the axis of Vzz; Au4's d orbitals hold 9.62 electrons, and dxy + dx²−y² − (dxz + dyz)/2 − dz² is −0.06, with z along the axis of Vzz. These counts move charge from anions to cations, so they compare only between sites with like neighbours, and to about 0.03 electron. A positive imbalance makes Vzz more positive, but uneven p orbitals, which aren't counted, often outweigh it.", "The isomer shift is against a source in Pt, from the density at the nucleus by a straight line that is fitted to the measured shifts of 12 sites. It misses those by nearly a fifth of their range, so the shift isn't given as a value."]}, "run_times": {"this_property": ["r²SCAN single point with electric field gradients (13 atoms, 864 k-points): 1.9 min on 4 vCPUs (Intel Xeon).", "r²SCAN single point with electric field gradients on a coarser k-mesh as a check (13 atoms, 384 k-points): 80 s on 4 vCPUs (Intel Xeon).", "r²SCAN single point (13 atoms, 384 k-points): 28 s on 16 vCPUs (Intel Xeon).", "Together these used 20 vCPU-minutes."]}}